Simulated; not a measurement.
{"formula": "BiF3", "space_group": "Imm2", "property": "orbital make-up of the electronic states", "method": {"name": "r²SCAN+rVV10, with Löwdin's projections of the states", "program": "our DFT code", "known_error": "In our tests on 61 crystals, our DFT code and VASP agreed within 0.05 eV on a centre and 1 point on a share nine times in ten, but another choice of orbitals often changes a share by 10 to 60% of itself, and typically moves a centre by 0.1 eV, or by 0.3 for an early metal's d and 0.7 for a metal's p."}, "notes": ["Our DFT code projects the states on free atoms' orbitals, made orthogonal by Löwdin's method, and our own script averages over energy, so counts and shares are approximate.", "A shell's centre is the mean energy of the middle 80% of its filled states, over all its element's atoms, and its marks are the means around their 10% and 90% points. Its count includes its share of the bonds, so a formally empty shell has one too.", "What a shell has below the lowest energy that is counted, as in the 2s bands of N, O and F, is left out, so its count can be short.", "Energies are from the valence-band top, and states are counted down to −12 eV, or −17 for Bi 6s. A shell may have gaps between its marks, so its centre is a mean and needn't be a level. Weight in a distant band can pull a mark far out, and the centre too.", "The shares of the highest filled and the lowest empty state are means over any states that are degenerate with them. Those within 0.3 eV can differ, since a flatter band nearby can outweigh that state.", "The rest of the states lies in shells that aren't named, such as most elements' outer s, or in no orbital, as between the atoms.", "These states are calculated without spin–orbit coupling, which would split Bi 6p.", "The remaining notes are on the crystal's structure and ground state.", "Without spin–orbit coupling, the gap in r²SCAN+rVV10 of a compound of Pb, Bi or Po can be far wider than the real one, as it is in PbTe and Bi₂Te₃.", "With spin–orbit coupling a gap in r²SCAN+rVV10 is usually too narrow, so it needn't be nearer the real one than the gap without."], "caution": "The crystal's structure or ground state is in some doubt; see the notes after the results.", "structure": {"cell": {"a": 3.85, "b": 6.178, "c": 4.711}, "sites": [["Bi", "2a", 0, 0, 0], ["F", "2b", 0, 0.5, 0.2485], ["F", "4d", 0, 0.2734, 0.7073]], "relaxed_in": "r²SCAN+rVV10", "starting_structure": "a calculated one from the Alexandria database"}, "values": {"filled_shells": {"Bi 6s": {"electrons_per_atom": 1.8, "centre_eV": -6.79, "lower_mark_eV": -8.9, "upper_mark_eV": -0.4}, "Bi 6p": {"electrons_per_atom": 1.0, "centre_eV": -3.53, "lower_mark_eV": -4.4, "upper_mark_eV": -1.3}, "F 2p": {"electrons_per_atom": 5.6, "centre_eV": -2.31, "lower_mark_eV": -4.4, "upper_mark_eV": -0.9}}, "shares_within_0.3_eV_of_the_valence_band_top_percent": {"F 2p": 75, "Bi 6s": 20, "Bi 6p": 4, "the rest": 1}, "shares_within_0.3_eV_of_the_conduction_band_bottom_percent": {"Bi 6p": 73, "F 2p": 14, "Bi 6s": 2, "the rest": 11}, "shares_of_the_highest_filled_state_percent": {"F 2p": 79, "Bi 6s": 18, "Bi 6p": 3}, "shares_of_the_lowest_empty_state_percent": {"Bi 6p": 71, "F 2p": 16, "Bi 6s": 2, "the rest": 12}}, "ground_state": {"method": "r²SCAN+rVV10", "program": "our DFT code", "energy_above_hull_meV_per_atom": 55, "magnetic_order": "none"}, "notes_on_the_results": {"notes": ["The remaining notes are on the crystal's structure and ground state.", "The crystal lies 55 meV per atom above another structure of this formula, one from the Materials Project in space group Pnma."]}, "run_times": {"this_property": ["Our DFT code, r²SCAN+rVV10 single point with density of states (4 atoms, 8×8×8 k-mesh, 17×17×17 k-mesh for the density of states): 9 s on 16 vCPUs (Intel Xeon)."]}}